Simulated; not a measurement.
{"formula": "RbZn4(BO3)3", "space_group": "P2/c", "property": "point defect", "of": {"defect": "B vacancy", "site": ["B", "2f", 0.5, 0.6538, 0.25]}, "method": {"name": "HSE06 supercell at one k-point, with the atoms held where r²SCAN left them after a search in PBEsol, and corrected for its size", "program": "VASP 6.6.1, with our DFT code for the band gap and the permittivities, and pydefect 0.10.1 for the correction"}, "notes": ["VASP then ran HSE06 on six of the defect's structures and on the perfect cell, with the atoms held. Those are the states that were stable in r²SCAN or might become so, and the hybrid hasn't tested any other charge. The valence-band top is the perfect cell's highest level, moved by r²SCAN's step from its k-point to the true top, and the gap of 4.8 eV is HSE06's by our DFT code.", "At a charge of −1 or above, the vacancy's holes can bond the anions around it in many ways. So further starting structures brought those anions together, or moved one towards the empty site. The most promising new structures, if any, were also relaxed in r²SCAN, and count where it finds them clearly lower. A still lower one isn't ruled out.", "Only the nearest neighbours are listed, so longer bonds may be left out.", "The remaining notes are on the crystal's structure and ground state.", "The gap in r²SCAN is typically 20 to 30% too narrow, by our tests."], "caution": "Some of these results are doubtful; see the notes after them.", "structure": {"cell": {"a": 6.854, "b": 5, "c": 12.696, "beta": 92.46}, "sites": [["Rb", "2e", 0, 0.2289, 0.25], ["Zn", "4g", 0.209, 0.3348, 0.5609], ["Zn", "4g", 0.487, 0.1494, 0.1246], ["B", "2f", 0.5, 0.6538, 0.25], ["B", "4g", 0.1897, 0.1531, 0.9535], ["O", "2f", 0.5, 0.3773, 0.25], ["O", "4g", 0.0436, 0.2525, 0.8914], ["O", "4g", 0.2628, 0.1057, 0.4381], ["O", "4g", 0.2737, 0.2956, 0.0378], ["O", "4g", 0.4065, 0.2087, 0.669]], "relaxed_in": "r²SCAN", "starting_structure": "a measured one from the Crystallography Open Database"}, "values": {"host_band_gap_eV": 4.76, "stable_charges": null, "transition_levels": [{"charges": "+2/+1", "above_valence_band_eV": 0.54, "below_conduction_band_eV": 4.23}, {"charges": "+1/-1", "above_valence_band_eV": null, "below_conduction_band_eV": null}, {"charges": "-1/-3", "above_valence_band_eV": 3.04, "below_conduction_band_eV": 1.72}]}, "ground_state": {"method": "r²SCAN", "program": "our DFT code", "energy_above_hull_meV_per_atom": 4, "magnetic_order": "none"}, "notes_on_the_results": {"notes": ["Charges from +3 to −3 were calculated, in a supercell of 68 atoms whose images lie 8.5 Å apart. There, at one mean-value k-point, away from Γ, VASP relaxed 41 defect structures with PBEsol, and then, with r²SCAN, the best at each charge that the defect held. A relaxation stops, often at its first step in the second functional, once it is predicted to gain under 4 meV more in the first or 8 meV in the second, and that gain is counted. One that runs out of steps may have up to 50 meV left. The size correction (after Kumagai and Oba) uses a static permittivity of 6.7 to 8.2 by axis. Of two sites it is on the one that is lowest in PBEsol at a charge of −3. Its other charges were started only there, and on another site its levels may differ.", "A hybrid can put a charge's structures and spins in another order than r²SCAN does, and tends to favour bonds between anions. So any other one that r²SCAN had relaxed was to be repeated too, if by r²SCAN's differences of energy it would come within 0.2 eV of being stable in HSE06, within 0.5 eV at a charge that HSE06 hadn't yet run, or within 0.8 eV where it has more such bonds than r²SCAN's choice. None came so near.", "The level (+2/+1) lies 0.54 eV above the valence-band top and 4.23 eV below the conduction-band bottom. (−1/−3) lies 3.04 eV above the valence-band top and 1.72 eV below the conduction-band bottom. It takes more than one electron at once (negative U), and there the charge −2 lies 0.16 eV higher.", "At a charge of −3, one O atom nearby moves 1.2 Å away from the site, and then has 3 Zn at 1.88 to 2.02 Å, while 2 other O atoms move 0.8 to 1.0 Å. At a charge of −1, one O atom nearby moves 1.0 Å away from the site, and then has 3 Zn at 1.88 to 1.98 Å, while 3 other O atoms move 0.5 to 0.8 Å, and two O have formed a bond of 1.51 Å. At a charge of +1, one O atom nearby moves 1.5 Å, into the empty site, and then has 2 O at 1.46 Å. At a charge of +2, with one unpaired electron and 80% of the atoms' spin on two O, one O atom nearby moves 1.5 Å, into the empty site, and then has 2 O at 1.36 to 1.39 Å.", "At a charge of +2, HSE06 leaves a force of 1.7 eV/Å, net of any in the perfect cell, on an atom, so that state might gain up to some tenths of an eV by relaxing.", "The study in r²SCAN has these doubts, which the hybrid hasn't tested. A separate search, for the crystal's neutral vacancies, which our DFT code relaxed from a learned potential's guesses, found this defect lower, with a formation energy at the valence-band top of 4.21 eV at a charge of 0, though perhaps on another site. So a stable charge or a level may be missing or wrong here.", "In the study in r²SCAN, the last hole at a charge of +2 is bound hardly more deeply, if at all, than one that traps itself in the perfect crystal, which gains 0.70 eV with its self-interaction avoided. So it may belong or pass to the host, and that charge may not be stable. HSE06 often makes so wide a gap too narrow, by a few tenths of an eV or, in the widest, by over 2 eV, so levels may lie further from one edge or both than is given, and one just inside the true gap may be missed.", "At some charges this defect may have a lower structure than the one that is described here, on this site or another. So the values that this is likeliest to change aren't given, and the others are for the structures that were found."], "on_the_method": {"known_error": "This sort of defect wasn't checked systematically, but donors' levels deeper than 0.1 eV were 0.3 eV from measured ones on average, and anion vacancies' 0.5 eV."}}, "run_times": {"this_property": ["Our DFT code, r²SCAN single point (34 atoms, 24 k-points): 45 s on 4 vCPUs (Intel Xeon).", "Our DFT code, HSE06 single point with band energies (34 atoms, 18 k-points, bands at 1 k-point): 2.6 min on 16 vCPUs (Intel Xeon).", "Our DFT code, r²SCAN single point with band energies (34 atoms, 50 k-points, bands at 4 k-points): 18 s on 16 vCPUs (Intel Xeon).", "Our DFT code, r²SCAN DFPT Γ-point phonons, permittivity and Born charges with their ground state (34 atoms, 24 k-points, further k-points of its own for the field's response): 3.3 min on 16 vCPUs (Intel Xeon).", "pydefect, finite-size charge corrections, 47 runs: 2 to 3 s each on 4 vCPUs, summing to 1.7 min.", "Its runs, timed or not, include those on the perfect crystal, and the semilocal search for the defect's structures."]}}